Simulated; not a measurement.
{"formula": "Pd4Sb", "space_group": "Cmmm", "property": "optical response and colour of a metal", "method": {"name": "r²SCAN", "program": "dft", "known_error": "In our tests on 21 metals, its reflectance near 633 nm missed the measured one by 4 percentage points in the median, but by 19 to 28 in copper, TiN and AuAl₂, and in an earlier test by 38 in VN."}, "notes": ["The spectrum is that of independent particles, without local fields or spin–orbit coupling. The free electrons' damping isn't calculated, but taken as 0.1 eV. The transitions between bands are smeared by 0.1 eV, and their lifetimes, which would smooth peaks and dips, are left out.", "A reflectance is a flat surface's at normal incidence, and the colour is that of its mirror reflection in daylight. They and ε are means over polarisations. The film is free-standing and has that mean ε, and the sunlight is AM1.5G. The sphere is far smaller than the wavelength, and a value for a range is a mean over photon energy.", "The lowest plasmon is taken as the first energy at which ε₁ rises through zero with an ε₂ under 2, or under 5 if that zero is sharp."], "structure": {"cell": {"a": 4.058, "b": 10.774, "c": 3.99}, "sites": [["Pd", "4i", 0, 0.3429, 0], ["Pd", "4j", 0, 0.1577, 0.5], ["Sb", "2a", 0, 0, 0]], "relaxed_in": "r²SCAN", "starting_structure": "a calculated one from the Alexandria database"}, "values": {"unscreened_plasma_energy_of_free_electrons_eV": 5.62, "least_unscreened_plasma_energy_over_polarisations_eV": 5.2, "polarisation_of_plasmon_and_onset": "along b", "lowest_plasmon_eV": null, "interband_onset_eV": null, "reflectance_percent": {"450 nm": 54, "550 nm": 56, "633 nm": 57, "650 nm": 58}, "permittivity_at_633_nm": {"ε1": -5.0, "ε2": 16}, "interband_ε2": {"0.5 eV": 42, "0.75 eV": 41, "1 eV": 30, "1.25 eV": 23, "1.5 eV": 21, "2 eV": 16, "3 eV": 10, "5 eV": 5.1}, "plasmonic_quality_−ε1/ε2_at_633_nm": 0.31, "colour_CIELAB": {"L*": 80, "a*": 0, "b*": 3, "C*": 3}, "sunlight_absorbed_by_an_opaque_piece_percent": 36, "daylight_through_a_10_nm_film_percent": 27, "width_of_hyperbolic_range_eV": 0.0, "absorption_of_a_small_sphere_in_water_um2_per_um3": {"400 to 700 nm": 20, "700 to 1350 nm": 5.4}, "mean_interband_ε2_from_800_to_2500_nm": 31}, "ground_state": {"method": "r²SCAN", "program": "dft", "energy_above_hull_meV_per_atom": 71, "magnetic_order": "none"}, "notes_on_the_results": {"notes": ["The free electrons' plasma energy is 5.62 eV (5.2 along a, 6.3 along b and 5.3 along c). The plasmon is given for light polarised along b, where the crystal conducts best. That polarisation's ε₁ first rises through zero at 8.23 eV, but with an ε₂ of 2.8 that is too damped to count as a plasmon. With such a loss a zero counts only if its width is under a fifth of its energy, and this one's width is more than that energy. That polarisation has no plasmon up to 24 eV.", "For light polarised along b, the ε₂ of the transitions between bands is already over 1 at 0.3 eV, the lowest energy that is looked at, so no onset is given.", "At 633 nm, depending on the polarisation, it reflects 59% along a, 55% along b and 58% along c, a contrast of 3 points by the unrounded values.", "The absorption of a small sphere of it in water has no strong, clear peak between 0.5 and 5 eV, but rises to 92 μm² per μm³ by 5 eV. The sphere's plasmon needs ε₁ near −3.5 and a small ε₂.", "From 7.17 eV to 8 eV, the highest that is looked at, ε₁ is negative for one polarisation and positive for another, and that is the widest of several such stretches. But to count as hyperbolic it has to be larger in size than ε₂ in both, and no such range is 0.05 eV wide. Within that stretch it comes nearest at 7.64 eV, where ε is 0.54 + 2.8i along a, −0.35 + 3.2i along b and 0.65 + 2.7i along c.", "The remaining notes are on the crystal's structure and ground state.", "Another structure of this formula, one built by analogy with a form of LiPd₃Sb, in space group P-1, lies 64 meV per atom below the crystal."]}, "run_times": {"this_property": ["r²SCAN single point with independent-particle optics (5 atoms, 672 k-points, 336-point k-mesh for the optics, 92 bands, k·p interpolation between the k-points): 83 s on 4 vCPUs (Intel Xeon)."]}}